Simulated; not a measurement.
{"formula": "HfNi15", "space_group": "P4/mmm", "property": "magnetocrystalline anisotropy and orbital moments", "method": {"name": "r²SCAN with spin–orbit coupling, in the projected form, by second variation, summed by tetrahedra, without the spins' canting", "program": "dft", "known_error": "On 20 ferromagnetic metals in our tests, given their measured structures and orders, it had the measured easy direction for 16 and the anisotropy constant within a factor of two for 10, but another order can reverse its sign. r²SCAN has no unique form for spins that can tilt. On 60 random magnets with small cells, in the DFT code but with smearing, older PAW data and coarser k-meshes, the spin–orbit part in its multicollinear form, which we trust less, differed from the projected form's by a median of 21%, and had the other sign for 6."}, "notes": ["These values belong to the calculated collinear order, which may well not be the real one, and another order would have others.", "The anisotropy field is 2K/M, the magnetic hardness is √(K/μ₀M²), and the bound on the energy product is for a coercivity as large as that field.", "With so heavy an element, second variation can be a third off a self-consistent result.", "The anisotropy is for 0 K, and includes the dipolar energy. We haven't tested the orbital moments against measurements.", "An element's sites are numbered as they come in the structure.", "The remaining notes are on the crystal's structure and ground state.", "r²SCAN can give a metal moments that are too large, or that the real one lacks, and can choose the wrong order."], "caution": "The crystal's structure or ground state is in some doubt; see the notes after the results.", "values": {"anisotropy_constant_MJ_per_m3": 0.16, "anisotropy_energy_meV_per_magnetic_atom": 0.013, "easy_axis": "c", "direction_is_clear_of_the_k_point_error": true, "anisotropy_field_T": 0.67, "magnetic_hardness_parameter": 0.74, "bound_on_the_energy_product_kJ_per_m3": 75, "spin_magnetisation_T": 0.62, "orbital_moments_μB": {"spins along c": {"Hf": -0.002, "Ni1": 0.054, "Ni2": 0.002, "Ni3": 0.063, "Ni4": 0.068, "Ni5": 0.05, "Ni6": 0.032, "Ni7": 0.055}, "spins along a": {"Hf": -0.005, "Ni1": 0.051, "Ni2": 0.005, "Ni3": 0.055, "Ni4": 0.067, "Ni5": 0.051, "Ni6": 0.029, "Ni7": 0.054}}}, "structure": {"cell": {"a": 3.545, "c": 14.1}, "sites": [["Hf", "1a", 0, 0, 0], ["Ni", "1b", 0, 0, 0.5], ["Ni", "1c", 0.5, 0.5, 0], ["Ni", "1d", 0.5, 0.5, 0.5], ["Ni", "2g", 0, 0, 0.2603], ["Ni", "2h", 0.5, 0.5, 0.2573], ["Ni", "4i", 0, 0.5, 0.1373], ["Ni", "4i", 0, 0.5, 0.3789]], "relaxed_in": "r²SCAN", "starting_structure": "a calculated one, made by putting other elements into a structure from the Materials Project or the Crystallography Open Database and relaxing it with the learned potential PET-OMat"}, "ground_state": {"method": "r²SCAN", "program": "dft", "energy_above_hull_meV_per_atom": 42, "magnetic_order": "ferromagnetic", "kind_of_order_is_decided_in_this_method": false}, "notes_on_the_results": {"notes": ["Spin–orbit coupling is added to the collinear state by second variation. In r²SCAN the spin moments within atomic spheres are Hf −0.06, Ni1 0.85, Ni2 0.07, Ni3 0.81, Ni4 0.89, Ni5 0.81, Ni6 0.46, Ni7 0.86 μB.", "The easy axis is c. Spins at right angles to it, along a, cost 0.0130 meV per magnetic atom more, so K = 0.165 MJ/m³, to within about 0.075 from the k-points and how they are summed.", "In meV per magnetic atom, the energy along a less that along c is made of +0.0039 from spin–orbit coupling in second variation with smearing, +0.0119 from removing the smearing and −0.0028 from the dipolar fields between the atoms (without a sample's shape). Half the change in each element's spin–orbit energy is Hf −0.0047, Ni +0.0087. That splits what two elements cause together equally between them, and would add up to the first part if second order were exact. The shares leave out what removing the smearing adds, so they are at best a rough guide to which element causes the anisotropy.", "Orbital moments are means over a site's atoms, projected on orthogonalised (Löwdin) atomic orbitals, in second variation, and positive where parallel to the atom's spin.", "The dipolar part is summed over the spin density of the run without spin–orbit coupling. It leaves out each atom's field on itself, taking an atom to be all the points that lie nearest to it.", "In its projected form, r²SCAN sees the spin density only along the direction that is being tested, so a tilt of the spins away from that direction has no exchange field. Symmetry lets the spins cant when they lie along some of these directions. The projected form leaves out the energy of that canting, which can exceed the whole anisotropy, and reverse its sign.", "The finest k-mesh has 9,801 points. The directions' energies are summed on it by tetrahedra, which have no smearing but converge more slowly with the k-mesh. The density, the spin and orbital moments and the elements' shares have a Gaussian smearing of 0.1 eV. The PAW data and the cutoff, of 528 eV, are the defaults of the DFT code.", "The remaining notes are on the crystal's structure and ground state.", "The magnetic order is undecided, since the lowest states are too close to rank with confidence."]}, "run_times": {"this_property": ["r²SCAN single point (16 atoms, 363 k-points, spin-polarised): 42 s on 8 vCPUs (Intel Xeon).", "NumPy and SciPy, dipolar sum over the spin density: 8 s on 8 vCPUs (Intel Xeon).", "r²SCAN single point with force-theorem magnetic anisotropy, continued from the converged state, 2 runs (16 atoms, 363 k-points, spin-polarised): 10 min (2,904-point k-mesh for the non-self-consistent bands) and 27 min (9,801-point k-mesh for the non-self-consistent bands) on 8 vCPUs (Intel Xeon).", "Together these used 5.0 vCPU-hours."]}}